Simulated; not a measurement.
{"formula": "TiCu2Zn", "space_group": "P4/mmm", "property": "relaxed structure and formation energy", "method": {"name": "r²SCAN", "program": "dft", "known_error": "On alloys and other crystals with few anions or none in our tests, it missed measured formation enthalpies by 0.05 eV per atom and volumes by 1.5% on average. Its competing phases and elements may have used any of our builds. Put on one zero, their energies agreed within 0.13 meV per atom in nine of ten, but about one magnetic run in fifty ended in another state."}, "notes": ["A learned potential took the relaxation's first steps, and DFT finished it. No distortion of lower symmetry was looked for, except any that an order of spins or orbitals brings, so the crystal may be unstable against one.", "The hull is built from a list of measured and predicted phases of these elements, in the same method. Most of those were relaxed by a learned potential and then loosely by DFT, which in a few left the potential's cell as it was.", "In our tests the cohesive energies of 22 transition metals missed by 0.4 eV per atom on average, and a compound carries its elements' errors in proportion.", "The states at the Fermi level are averaged over about 0.1 eV.", "The formation energy is relative to ω-Ti (lower in r²SCAN than its usual form), fcc Cu and hcp Zn.", "r²SCAN can give a metal moments that are too large, or that the real one lacks, and can choose the wrong order."], "structure": {"cell": {"a": 2.818, "c": 6.726}, "sites": [["Ti", "1a", 0, 0, 0], ["Cu", "2h", 0.5, 0.5, 0.2688], ["Zn", "1b", 0, 0, 0.5]], "relaxed_in": "r²SCAN", "before_relaxation": {"source": "a calculated one from the Open Quantum Materials Database", "space_group": "P4/mmm", "cell": {"a": 2.829, "c": 6.803}, "sites": [["Ti", "1a", 0, 0, 0], ["Cu", "2h", 0.5, 0.5, 0.2635], ["Zn", "1b", 0, 0, 0.5]]}}, "values": {"formation_energy_eV_per_atom": -0.115, "energy_above_hull_meV_per_atom": 75, "cohesive_energy_eV_per_atom": 3.6, "band_gap_eV": 0.0, "states_at_fermi_level_per_eV_per_atom": 0.54, "unenhanced_sommerfeld_coefficient_mJ_per_K2_per_mol_of_atoms": 1.26, "density_g_per_cm3": 7.47, "volume_Å3_per_atom": 13.35, "magnetic_order": "ferromagnetic", "kind_of_order_is_decided_in_this_method": true, "net_moment_μB_per_formula_unit": 0.95, "dimensions_of_bonding": 3, "is_polar": false, "nearest_neighbours_Å": {"Cu–Zn": 2.53, "Ti–Cu": 2.69}, "neighbours": {"Ti": "8 Cu at 2.69 Å and 4 Ti at 2.82 Å [cuboctahedron]", "Cu": "4 Zn at 2.53 Å, 4 Ti at 2.69 Å and 4 Cu at 2.82 Å", "Zn": "8 Cu at 2.53 Å and 4 Zn at 2.82 Å [distorted cuboctahedron]"}, "shortest_distances_of_other_pairs_Å": {"Ti–Zn": 3.36}, "lowest_mixture_of_other_formulas": [{"formula": "TiCu4", "space_group": "Pnma", "share_of_atoms": 0.625, "formation_energy_eV_per_atom": -0.091, "structure_is_from": "the Materials Project"}, {"formula": "TiZn2", "space_group": "P6_3/mmc", "share_of_atoms": 0.375, "formation_energy_eV_per_atom": -0.29, "structure_is_from": "the Materials Project"}], "energy_above_that_mixture_meV_per_atom": 51}, "notes_on_the_results": {"notes": ["The crystal lies 75 meV per atom above another structure of this formula, one from the Materials Project in space group Fm-3m. That structure has a formation energy of −0.190 eV per atom and 13.1 Å³ per atom, and is listed with 4 atoms in its primitive cell. On its own mesh of k-points, that structure's gap is zero in r²SCAN."]}, "run_times": {"relaxation_and_ground_state": ["The learned potential PET-MAD, first guess at the structure, which DFT may not use (4 atoms): 13 s on 4 vCPUs (AMD EPYC).", "r²SCAN single point, 10 runs: from 7 s (4 atoms, 192 k-points, spin-polarised) to 30 s (8 atoms, 400 k-points, spin-polarised, light settings) on 4 vCPUs (Intel Xeon), summing to 2.5 min.", "r²SCAN single point, 4 runs (spin-polarised): from 8 s (8 atoms, 2,304 k-points) to 39 s (16 atoms, 1,152 k-points) on 16 vCPUs, summing to 98 s.", "r²SCAN relaxation (4 atoms, 726 k-points, spin-polarised, 7 steps): 32 s on 4 vCPUs (Intel Xeon).", "r²SCAN relaxation, 4 runs (spin-polarised): from 14 s (4 atoms, 4,608 k-points, 8 steps) to 3.2 min (16 atoms, 1,152 k-points, 8 steps) on 16 vCPUs, summing to 4.2 min.", "r²SCAN single point, 2 runs (8 atoms, spin-polarised, light settings): 79 s (294 k-points) and 2.6 min (400 k-points) on 4 vCPUs (Intel Xeon).", "r²SCAN single point with band energies (4 atoms, 4,608 k-points, bands at 355 k-points, spin-polarised): 18 s on 16 vCPUs (Intel Xeon).", "Together these used 2.1 vCPU-hours."]}}